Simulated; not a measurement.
{"formula": "Y3In3ZrSe8", "space_group": "R-3m", "property": "Seebeck coefficient against doping and temperature", "of": {"carriers": "electrons"}, "method": {"name": "Boltzmann equation at a constant relaxation time, on HSE06's bands with spin–orbit coupling, as our own script fitted them to its levels and r²SCAN's", "program": "The DFT code and BoltzTraP2 26.3.1", "known_error": "In our tests on 16 doped crystals with gaps under 1 eV in r²SCAN, it missed 66 measured coefficients by 20 μV/K in the median, and nine in ten by under 70."}, "notes": ["BoltzTraP2 interpolated the bands from 87 k-points that symmetry leaves distinct, and misses further points near the edges by about 1 meV.", "The undoped values hang on the gap, and the coefficient above all on the assumption that electrons and holes have the same relaxation time. At 300 K they hold only for a perfect crystal, since a real one's defects can outnumber so few carriers.", "Each mass is that of one parabolic band with as many electrons and the same conductivity or Seebeck coefficient. Those are of the electrons alone, and count the undoped crystal's own among them.", "While one sign of carrier conducts, the coefficient depends on how the relaxation time changes with energy, and not on its length. The second set of values has scattering in proportion to the density of states, which in doped crystals missed measurements by more, nearly always falling short, and sometimes had the wrong sign.", "Doping only moves the Fermi level in the static crystal's bands, which is crude at 10²¹ per cm³. Phonon drag and polarons are left out, and whether the crystal can be so doped or so heated isn't calculated."], "caution": "Some of these results are doubtful; see the notes after them.", "values": {"net_doping_per_cm3": [1e+18, 1e+19, 1e+20, 1e+21], "seebeck_coefficient_microvolt_per_K": {"300 K": [-511, -314, -127, -35], "600 K": [-338, -382, -192, -73], "900 K": [118, -270, -243, -106]}, "seebeck_coefficient_with_scattering_by_density_of_states_microvolt_per_K": {"300 K": [-473, -278, -106, 21], "600 K": [225, -324, -160, 5], "900 K": [300, 146, -179, -21]}, "seebeck_coefficient_by_axis_microvolt_per_K": {"a": {"300 K": [-511, -314, -127, -31], "600 K": [-468, -384, -191, -68], "900 K": [-79, -357, -242, -101]}, "c": {"300 K": [-473, -275, -82, -161], "600 K": [535, -251, -259, -193], "900 K": [383, 372, -323, -201]}}, "conductivity_over_relaxation_time_1e18_per_ohm_m_s": {"300 K": [0.042, 0.42, 3.9, 23], "600 K": [0.049, 0.36, 3.5, 23], "900 K": [0.34, 0.41, 3.0, 22]}, "conductivity_over_relaxation_time_by_axis_1e18_per_ohm_m_s": {"a": {"300 K": [0.062, 0.62, 5.8, 34], "600 K": [0.065, 0.54, 5.1, 33], "900 K": [0.29, 0.54, 4.5, 32]}, "c": {"300 K": [0.0017, 0.016, 0.12, 2.4], "600 K": [0.019, 0.014, 0.11, 3.1], "900 K": [0.43, 0.15, 0.18, 3.4]}}, "undoped_seebeck_coefficient_microvolt_per_K": {"300 K": 400, "600 K": 226, "900 K": 171}, "undoped_seebeck_coefficient_with_scattering_by_density_of_states_microvolt_per_K": {"300 K": 795, "600 K": 420, "900 K": 296}, "undoped_seebeck_coefficient_by_axis_microvolt_per_K": {"a": {"300 K": -23, "600 K": -16, "900 K": -6}, "c": {"300 K": 891, "600 K": 503, "900 K": 372}}, "undoped_conductivity_over_relaxation_time_1e18_per_ohm_m_s": {"300 K": 0.00017, "600 K": 0.046, "900 K": 0.37}, "undoped_conductivity_over_relaxation_time_by_axis_1e18_per_ohm_m_s": {"a": {"300 K": 0.00014, "600 K": 0.037, "900 K": 0.29}, "c": {"300 K": 0.00024, "600 K": 0.064, "900 K": 0.51}}, "undoped_carriers_of_each_sign_per_cm3": {"300 K": 1000000000000000.0, "600 K": 3e+17, "900 K": 2.6e+18}, "fermi_level_above_the_conduction_band_bottom_eV": {"300 K": [-0.09, -0.03, 0.05, 0.3], "600 K": [-0.23, -0.12, 0.02, 0.28], "900 K": [-0.31, -0.22, -0.03, 0.25]}, "conductivity_mass_in_electron_masses": {"300 K": [0.67, 0.68, 0.72, 1.2], "600 K": [0.77, 0.78, 0.82, 1.2], "900 K": [0.89, 0.89, 0.93, 1.3]}, "seebeck_mass_in_electron_masses": {"300 K": [1.1, 1.1, 1.0, 1.2], "600 K": [1.0, 1.0, 0.96, 1.3], "900 K": [1.0, 1.0, 1.0, 1.3]}, "highest_power_factor_over_relaxation_time_1e10_W_per_m_K2_s": {"300 K": 6.6, "600 K": 13, "900 K": 25}, "doping_at_that_power_factor_per_cm3": {"300 K": 6e+19, "600 K": 1e+20, "900 K": 1e+21}, "seebeck_coefficient_at_that_power_factor_microvolt_per_K": {"300 K": -165, "600 K": -168, "900 K": -106}, "gap_of_these_bands_eV": 0.48}, "structure": {"cell": {"a": 8.073, "c": 22.926}, "sites": [["Y", "9d", 0.5, 0, 0.5], ["In", "9e", 0.5, 0, 0], ["Zr", "3b", 0, 0, 0.5], ["Se", "6c", 0, 0, 0.2372], ["Se", "18h", 0.1591, 0.8409, 0.5689]], "relaxed_in": "r²SCAN+rVV10", "starting_structure": "a calculated one from the Alexandria database"}, "ground_state": {"method": "r²SCAN+rVV10", "program": "dft", "energy_above_hull_meV_per_atom": 34, "magnetic_order": "none"}, "notes_on_the_results": {"notes": ["The bands are r²SCAN's, corrected by a fit to HSE06's own levels at 34 k-points. Near the edges the fit misses a point that is left out of it by about 1 meV, on average.", "The bands have a gap of 0.48 eV, against a gap of 0.21 eV in r²SCAN with spin–orbit coupling. HSE06 was made self-consistent on a thin k-mesh, which can widen a narrow gap by about 0.05 eV.", "Within 0.3 eV of their bottom, the conduction bands have minima at the zone-boundary point k = (0, 0, 1.5) (one valley) and at the zone-boundary point k = (0, 0, 1.5) (one valley, 0.28 eV higher). Here k is in the reciprocal axes of the conventional cell. Valleys with a barrier of under 15 meV between them count as one.", "The undoped crystal's own electrons and holes change the coefficient by 10 μV/K or more up to 10¹⁸ per cm³ at 600 K and up to 10¹⁹ at 900 K, and the second set's often at heavier doping and lower temperature too. Those values, of which some even have their sign reversed, hang on the gap, and on giving electrons and holes the same relaxation time.", "The values without an axis are for grains of all orientations side by side. It can conduct under 5% as well along c as it does at best, so the coefficient there is of little use, and a few carriers of the other sign can set it.", "The highest power factor is sought among the dopings of 10¹⁷ to 10²¹ per cm³ that give the coefficient the carriers' own sign, and leave the Fermi level within 0.5 eV of the gap. At 900 K it is still rising at one of those limits.", "The remaining notes are on the crystal's structure and ground state.", "In r²SCAN+rVV10, a gap as narrow as this crystal's is often half the real one, or less."]}, "run_times": {"this_property": ["r²SCAN single point, 2 runs (15 atoms): 10 s (25 k-points) and 17 s (108 k-points) on 4 vCPUs (AMD EPYC).", "r²SCAN single point with band energies (15 atoms, 4×4×4 k-mesh, bands at 52 k-points): 19 s on 16 vCPUs (AMD EPYC).", "r²SCAN single point with band energies (15 atoms, 4×4×4 k-mesh, bands at 22 k-points): 27 s on 4 vCPUs (AMD EPYC).", "r²SCAN+SOC single point with band energies, 6 runs (15 atoms, 4×4×4 k-mesh): from 16 s (bands at 4 k-points) to 78 s (bands at 63 k-points) on 16 vCPUs (Intel Xeon), summing to 3.6 min.", "Gaussian-process model of a hybrid's correction to the bands, 3 runs: 1 to 2 s each on 4 vCPUs (Intel Xeon), summing to 5 s.", "HSE06+SOC single point with band energies, 3 runs (15 atoms, 2×2×2 k-mesh, light settings): from 2.9 min to 4.3 min (both of those: bands at 9 k-points) on 32 vCPUs (Intel Xeon), summing to 11 min.", "BoltzTraP2, band interpolation and Boltzmann transport (15 atoms, 8 bands, 87 irreducible k-points): 6 s on 4 vCPUs (Intel Xeon).", "BoltzTraP2, band interpolation and search for valleys (15 atoms, 8 bands, 87 irreducible k-points): 5 s on 4 vCPUs (Intel Xeon).", "Together these used 6.9 vCPU-hours."]}}